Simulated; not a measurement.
{"formula": "TiCu6Be6", "space_group": "Immm", "property": "optical response and colour of a metal", "method": {"name": "r²SCAN", "program": "dft", "known_error": "In our tests on 21 metals, its reflectance near 633 nm missed the measured one by 4 percentage points in the median, but by 19 to 28 in copper, TiN and AuAl₂, and in an earlier test by 38 in VN."}, "notes": ["The spectrum is that of independent particles, without local fields or spin–orbit coupling. The free electrons' damping isn't calculated, but taken as 0.1 eV. The transitions between bands are smeared by 0.1 eV, and their lifetimes, which would smooth peaks and dips, are left out.", "A reflectance is a flat surface's at normal incidence, and the colour is that of its mirror reflection in daylight. They and ε are means over polarisations. The film is free-standing and has that mean ε, and the sunlight is AM1.5G. The sphere is far smaller than the wavelength, and a value for a range is a mean over photon energy.", "r²SCAN puts the filled d bands of Cu too high, so any transitions from them begin too low, in a true metal by some tenths of an eV.", "The lowest plasmon is taken as the first energy at which ε₁ rises through zero with an ε₂ under 2, or under 5 if that zero is sharp. The strongest peak of energy loss can lie far higher. Over 8 eV ε₁ often grazes zero, so the plasmon can be many eV wide, and another zero could have counted. Its energy hasn't been tested against measurement."], "values": {"unscreened_plasma_energy_of_free_electrons_eV": 3.99, "least_unscreened_plasma_energy_over_polarisations_eV": 3.82, "polarisation_of_plasmon_and_onset": "none, as they are those of the mean ε", "lowest_plasmon_eV": 16.97, "interband_onset_eV": null, "reflectance_percent": {"450 nm": 51, "550 nm": 62, "633 nm": 66, "650 nm": 66}, "permittivity_at_633_nm": {"ε1": -10, "ε2": 19}, "interband_ε2": {"0.5 eV": 102, "0.75 eV": 62, "1 eV": 46, "1.25 eV": 37, "1.5 eV": 30, "2 eV": 18, "3 eV": 12, "5 eV": 7.5}, "plasmonic_quality_−ε1/ε2_at_633_nm": 0.54, "colour_CIELAB": {"L*": 83, "a*": 0, "b*": 9, "C*": 9}, "sunlight_absorbed_by_an_opaque_piece_percent": 34, "daylight_through_a_10_nm_film_percent": 26, "width_of_hyperbolic_range_eV": 0.0, "absorption_of_a_small_sphere_in_water_um2_per_um3": {"400 to 700 nm": 18, "700 to 1350 nm": 3.9}, "mean_interband_ε2_from_800_to_2500_nm": 51}, "structure": {"cell": {"a": 4.348, "b": 7.758, "c": 7.794}, "sites": [["Ti", "2a", 0, 0, 0], ["Cu", "4g", 0, 0.3466, 0], ["Cu", "4h", 0, 0.3099, 0.5], ["Cu", "4i", 0, 0, 0.3469], ["Be", "4j", 0.5, 0, 0.2304], ["Be", "8k", 0.25, 0.25, 0.25]], "relaxed_in": "r²SCAN", "starting_structure": "a calculated one from the Alexandria database"}, "ground_state": {"method": "r²SCAN", "program": "dft", "energy_above_hull_meV_per_atom": 11, "magnetic_order": "none"}, "notes_on_the_results": {"notes": ["The free electrons' plasma energy is 3.99 eV (3.8 along a, 4.0 along b and 4.2 along c). The mean ε₁ first rises through zero at 3.93 eV, but with an ε₂ of 8.1 that is too damped to count as a plasmon. The lowest zero that is sharp, or has little loss, is the plasmon at 16.97 eV.", "Up to 8 eV, the mean ε₂ of the transitions between bands has a local peak of 11 at 4.3 eV. It is already over 1 at 0.3 eV, the lowest energy that is looked at, so no onset is given. A clear window, in which it stays under 1 just above the plasmon, is looked for only where the plasmon lies under 5 eV.", "At 633 nm, depending on the polarisation, it reflects 66% along a, 63% along b and 69% along c, a contrast of 6 points.", "Between 0.5 and 5 eV, a small sphere of it in water absorbs with its most prominent peak at 3.75 eV, where its cross-section for each volume is 47 μm² per μm³ and ε is −1.8 + 7.4i for the polarisation that absorbs most. By 5 eV that cross-section has risen further, to 70. The sphere's plasmon needs ε₁ near −3.5 and a small ε₂.", "From 4.15 eV to 4.27 eV, ε₁ is negative for one polarisation and positive for another, and that is the widest of several such stretches. But to count as hyperbolic it has to be larger in size than ε₂ in both, and no such range is 0.05 eV wide. Within that stretch it comes nearest at 4.20 eV, where ε is −0.97 + 12i along a, 0.78 + 11i along b and −0.16 + 9.2i along c."]}, "run_times": {"this_property": ["r²SCAN single point with independent-particle optics (13 atoms, 500 k-points, 250-point k-mesh for the optics, 122 bands, k·p interpolation between the k-points): 2.0 min on 4 vCPUs (Intel Xeon)."]}}